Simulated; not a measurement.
{"formula": "C24H24MnN6O8S2", "space_group": "P-1", "property": "electric field gradients and quadrupole couplings", "method": {"name": "r²SCAN+rVV10", "program": "dft", "known_error": "In our tests on 74 crystals, none a known magnet or with a U, 83 quadrupole couplings lay typically 10% from the measured ones, but small ones can be far off, and in four salts with nearly degenerate d orbitals Fe's Mössbauer splittings were mostly 1.6 to 3 times too large."}, "notes": ["The gradients are for atoms at rest. Vzz is the tensor's principal value of largest size. A coupling is the size of eQVzz/h, for the isotope's tabulated quadrupole moment Q (Stone, IAEA, INDC(NDS)-0833, 2021). A site's number counts its element's sites in the structure's order.", "The gradients are those of the magnetic state, whose order, uneven filling of the orbitals or slight distortion can give a site a gradient or an asymmetry that the structure's symmetry forbids. Where it makes a site's atoms differ, the largest is given. An NQR line leaves out the hyperfine field of that order, which would split it.", "Our tests had no ²H, and no ¹⁴N in a molecule. Where water or a CH₃, NH₃ or NH₄ group turns, a measured coupling is an average, and can be far smaller.", "The remaining notes are on the crystal's structure and ground state.", "Without a U, the gap in r²SCAN+rVV10 of a compound with moments on an open d shell can be several times too narrow.", "r²SCAN+rVV10 can choose the wrong magnetic order, or give one to a crystal that really has none."], "caution": "Some of these results are doubtful; see the notes after them.", "values": {"sites": {"N1": {"Vzz_1e21_V_per_m2": -10.2, "asymmetry": 0.24, "isotope": "14N", "quadrupole_coupling_size_MHz": 5.04, "highest_NQR_line_MHz": 4.08}, "N2": {"Vzz_1e21_V_per_m2": -6.43, "asymmetry": 0.37, "isotope": "14N", "quadrupole_coupling_size_MHz": 3.18, "highest_NQR_line_MHz": 2.68}, "N3": {"Vzz_1e21_V_per_m2": -10.9, "asymmetry": 0.38, "isotope": "14N", "quadrupole_coupling_size_MHz": 5.38, "highest_NQR_line_MHz": 4.55}, "H1": {"Vzz_1e21_V_per_m2": 2.87, "asymmetry": 0.07, "isotope": "2H", "quadrupole_coupling_size_MHz": 0.198, "highest_NQR_line_MHz": 0.152}, "H2": {"Vzz_1e21_V_per_m2": 3.24, "asymmetry": 0.12, "isotope": "2H", "quadrupole_coupling_size_MHz": 0.224, "highest_NQR_line_MHz": 0.174}, "H3": {"Vzz_1e21_V_per_m2": 2.85, "asymmetry": 0.03, "isotope": "2H", "quadrupole_coupling_size_MHz": 0.197, "highest_NQR_line_MHz": 0.15}, "H4": {"Vzz_1e21_V_per_m2": 2.78, "asymmetry": 0.06, "isotope": "2H", "quadrupole_coupling_size_MHz": 0.192, "highest_NQR_line_MHz": 0.147}, "H5": {"Vzz_1e21_V_per_m2": 3.23, "asymmetry": 0.13, "isotope": "2H", "quadrupole_coupling_size_MHz": 0.223, "highest_NQR_line_MHz": 0.175}, "H6": {"Vzz_1e21_V_per_m2": 2.82, "asymmetry": 0.06, "isotope": "2H", "quadrupole_coupling_size_MHz": 0.195, "highest_NQR_line_MHz": 0.149}, "H7": {"Vzz_1e21_V_per_m2": 2.8, "asymmetry": 0.07, "isotope": "2H", "quadrupole_coupling_size_MHz": 0.194, "highest_NQR_line_MHz": 0.149}, "H8": {"Vzz_1e21_V_per_m2": 3.41, "asymmetry": 0.12, "isotope": "2H", "quadrupole_coupling_size_MHz": 0.236, "highest_NQR_line_MHz": 0.184}, "H9": {"Vzz_1e21_V_per_m2": 3.49, "asymmetry": 0.11, "isotope": "2H", "quadrupole_coupling_size_MHz": 0.241, "highest_NQR_line_MHz": 0.188}, "H10": {"Vzz_1e21_V_per_m2": 2.85, "asymmetry": 0.05, "isotope": "2H", "quadrupole_coupling_size_MHz": 0.197, "highest_NQR_line_MHz": 0.15}, "H11": {"Vzz_1e21_V_per_m2": 2.81, "asymmetry": 0.06, "isotope": "2H", "quadrupole_coupling_size_MHz": 0.194, "highest_NQR_line_MHz": 0.149}, "H12": {"Vzz_1e21_V_per_m2": 2.89, "asymmetry": 0.05, "isotope": "2H", "quadrupole_coupling_size_MHz": 0.199, "highest_NQR_line_MHz": 0.152}, "Mn": {"Vzz_1e21_V_per_m2": 0.98, "asymmetry": 0.44, "Vzz_axis": "at 45° to its shortest bond (to O)", "isotope": "55Mn", "quadrupole_coupling_size_MHz": 7.82, "highest_NQR_line_MHz": 2.26}, "C1": {"Vzz_1e21_V_per_m2": -2.14, "asymmetry": 0.14}, "C2": {"Vzz_1e21_V_per_m2": -2.57, "asymmetry": 0.88}, "C3": {"Vzz_1e21_V_per_m2": 3.15, "asymmetry": 0.06}, "C4": {"Vzz_1e21_V_per_m2": 2.97, "asymmetry": 0.2}, "C5": {"Vzz_1e21_V_per_m2": 3.1, "asymmetry": 0.23}, "C6": {"Vzz_1e21_V_per_m2": 2.25, "asymmetry": 0.22}, "C7": {"Vzz_1e21_V_per_m2": 2.96, "asymmetry": 0.11}, "C8": {"Vzz_1e21_V_per_m2": 3.42, "asymmetry": 0.08}, "C9": {"Vzz_1e21_V_per_m2": -3.17, "asymmetry": 0.52}, "C10": {"Vzz_1e21_V_per_m2": 3.32, "asymmetry": 0.11}, "C11": {"Vzz_1e21_V_per_m2": 2.52, "asymmetry": 0.25}, "C12": {"Vzz_1e21_V_per_m2": -2.18, "asymmetry": 0.45}, "O1": {"Vzz_1e21_V_per_m2": 12.6, "asymmetry": 0.11, "isotope": "17O", "quadrupole_coupling_size_MHz": 7.8, "highest_NQR_line_MHz": 2.34}, "O2": {"Vzz_1e21_V_per_m2": 13.1, "asymmetry": 0.19, "isotope": "17O", "quadrupole_coupling_size_MHz": 8.13, "highest_NQR_line_MHz": 2.42}, "O3": {"Vzz_1e21_V_per_m2": -12.8, "asymmetry": 0.75, "isotope": "17O", "quadrupole_coupling_size_MHz": 7.92, "highest_NQR_line_MHz": 2.18}, "O4": {"Vzz_1e21_V_per_m2": 12.3, "asymmetry": 0.12, "isotope": "17O", "quadrupole_coupling_size_MHz": 7.61, "highest_NQR_line_MHz": 2.28}, "S": {"Vzz_1e21_V_per_m2": -2.63, "asymmetry": 0.65, "isotope": "33S", "quadrupole_coupling_size_MHz": 4.42, "highest_NQR_line_MHz": 2.36}}}, "structure": {"cell": {"a": 5.87, "b": 6.904, "c": 15.277, "alpha": 101.48, "beta": 99.14, "gamma": 96.32}, "sites": [["N", "2i", 0.1743, 0.7611, 0.5299], ["N", "2i", 0.2584, 0.2642, 0.0892], ["N", "2i", 0.3868, 0.7423, 0.5492], ["H", "2i", 0.0554, 0.3675, 0.2326], ["H", "2i", 0.1772, 0.3869, 0.0866], ["H", "2i", 0.1801, 0.8621, 0.694], ["H", "2i", 0.2557, 0.3242, 0.5499], ["H", "2i", 0.2151, 0.6729, 0.9675], ["H", "2i", 0.2173, 0.3561, 0.3918], ["H", "2i", 0.2766, 0.8561, 0.2475], ["H", "2i", 0.3912, 0.2704, 0.0539], ["H", "2i", 0.371, 0.7964, 0.0566], ["H", "2i", 0.411, 0.3481, 0.7141], ["H", "2i", 0.3458, 0.8593, 0.8532], ["H", "2i", 0.4317, 0.8686, 0.4103], ["Mn", "1a", 0, 0, 0], ["C", "2i", 0.0754, 0.2504, 0.7422], ["C", "2i", 0.0985, 0.765, 0.4384], ["C", "2i", 0.1406, 0.2882, 0.5952], ["C", "2i", 0.1619, 0.8134, 0.2918], ["C", "2i", 0.2275, 0.2998, 0.6863], ["C", "2i", 0.2228, 0.3181, 0.2491], ["C", "2i", 0.2486, 0.8202, 0.382], ["C", "2i", 0.3137, 0.3131, 0.3378], ["C", "2i", 0.3481, 0.2599, 0.1803], ["C", "2i", 0.3463, 0.8112, 0.7106], ["C", "2i", 0.4387, 0.8089, 0.7991], ["C", "2i", 0.468, 0.747, 0.6409], ["O", "2i", 0.08, 0.4442, 0.9068], ["O", "2i", 0.089, 0.0882, 0.8815], ["O", "2i", 0.277, 0.8115, 1], ["O", "2i", 0.4337, 0.3137, 0.8736], ["S", "2i", 0.1797, 0.2768, 0.859]], "relaxed_in": "r²SCAN+rVV10", "starting_structure": "a measured one from the Crystallography Open Database"}, "ground_state": {"method": "r²SCAN+rVV10", "program": "dft", "energy_above_hull_meV_per_atom": 235, "magnetic_order": "ferromagnetic", "kind_of_order_is_decided_in_this_method": false}, "notes_on_the_results": {"notes": ["By Löwdin's projections, Mn's d orbitals hold 5.21 electrons, and dxy + dx²−y² − (dxz + dyz)/2 − dz² is +0.01, with z along the axis of Vzz. These counts move charge from anions to cations, so they compare only between sites with like neighbours, and to about 0.03 electron. A positive imbalance makes Vzz more positive, but uneven p orbitals, which aren't counted, often outweigh it.", "Where the asymmetry is near 1, Vzz's sign and axis say little.", "The remaining notes are on the crystal's structure and ground state.", "Its volume ends 5% smaller than in the measured structure from which it began. The calculation leaves out thermal and zero-point expansion.", "The magnetic order is undecided, since the lowest states are too close to rank with confidence.", "The gap depends on the order: in r²SCAN+rVV10 and on the same k-points, another state, with opposed spins and no net moment, has a gap that is 0.10 eV wider."]}, "run_times": {"this_property": ["r²SCAN+rVV10 single point with electric field gradients (65 atoms, 84 k-points, spin-polarised): 1.8 min on 16 vCPUs (AMD EPYC).", "r²SCAN+rVV10 single point (65 atoms, 84 k-points, spin-polarised): 3.0 min on 16 vCPUs (AMD EPYC).", "Together these used 76 vCPU-minutes."]}}